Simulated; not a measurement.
{"formula": "Hf2FePd", "space_group": "P4/mmm", "property": "altermagnetism and spin splitting", "method": {"name": "r²SCAN", "program": "dft", "known_error": "Its classing of a given order agreed with a second analysis for all 137 antiferromagnets in our tests, so it is as sure as the calculated order and structure."}, "notes": ["The values leave out spin–orbit coupling.", "The remaining notes are on the crystal's structure and ground state.", "r²SCAN puts the magnetic metals Cr, Fe and Co too low in energy beside many of their compounds, so one that has been made can seem unstable, most of all where that element is among its competing phases.", "r²SCAN can give a metal moments that are too large, or that the real one lacks, and can choose the wrong order."], "structure": {"cell": {"a": 3.209, "c": 6.596}, "sites": [["Hf", "2g", 0, 0, 0.2332], ["Fe", "1c", 0.5, 0.5, 0], ["Pd", "1d", 0.5, 0.5, 0.5]], "relaxed_in": "r²SCAN", "starting_structure": "a calculated one from the Alexandria database"}, "values": {"is_altermagnet": false, "largest_spin_moment_within_a_sphere_μB": 1.75}, "ground_state": {"method": "r²SCAN", "program": "dft", "energy_above_hull_meV_per_atom": 44, "magnetic_order": "antiferromagnetic"}, "notes_on_the_results": {"notes": ["In the calculated order, spins are parallel out to 6.42 Å, and opposed in all of the Fe–Fe pairs at 6.60 Å and in none at 7.18 Å. The real crystal's pattern can be another.", "It isn't an altermagnet, since a translation takes one spin's atoms to the other's, which makes the two spins' bands the same at every k-point. None of the orders that were searched is one."]}}